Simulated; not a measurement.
{"formula": "AlO(OH)", "space_group": "Pmn2_1", "property": "relaxed structure and ground state", "method": {"name": "r²SCAN+rVV10", "program": "dft", "in_general": "The crystal is relaxed with density functional theory in a plane-wave PAW code, using r²SCAN+rVV10, with spin. That is r²SCAN, a meta-GGA functional, with the nonlocal rVV10 term for dispersion forces. DFT starts from a learned potential's guess (PET-MAD or PET-OMat) where that lies near the starting structure, and from the starting structure too where the guess goes far. A few collinear magnetic orders are tried wherever a moment survives, and the relaxation keeps the starting symmetry unless such an order lowers it. All this is at 0 K, for perfectly ordered crystals, without zero-point energy, spin–orbit coupling or a Hubbard U."}, "values": {"volume_Å3_per_atom": 7.0, "density_g_per_cm3": 3.56, "formation_energy_eV_per_atom": -2.527, "cohesive_energy_eV_per_atom": 5.47, "band_gap_eV": 6.9, "least_direct_gap_eV": 6.9, "magnetic_order": "none"}, "structure": {"cell": {"a": 2.828, "b": 4.213, "c": 4.702}, "sites": [["Al", "2a", 0, 0.2249, 0], ["O", "2a", 0, 0.0015, 0.3419], ["O", "2a", 0, 0.4998, 0.6461], ["H", "2a", 0, 0.304, 0.5173]], "relaxed_in": "r²SCAN+rVV10", "starting_structure": "a measured one from the Crystallography Open Database", "before_relaxation": {"space_group": "Pmn2_1", "cell": {"a": 2.832, "b": 4.224, "c": 4.712}, "sites": [["Al", "2a", 0, 0.2251, 0], ["O", "2a", 0, 0.0013, 0.344], ["O", "2a", 0, 0.5008, 0.647], ["H", "2a", 0, 0.3002, 0.5166]]}}, "measured": ["Measured at an unlisted temperature: a = 2.832 Å, b = 4.224 Å and c = 4.712 Å (Komatsu et al., Physics and Chemistry of Minerals 38, 727, 2011; COD 1544547). That crystal was made under high pressure. The relaxed volume is 0.6% smaller. In the measured cell, the relaxed fractional coordinates put every atom within 0.02 Å of its measured place."], "notes_on_the_results": {"notes": ["Relaxed AlO(OH): space group Pmn2_1, 8 atoms in the primitive cell, 7.00 Å³ per atom, 3.56 g/cm³", "Neighbours: Al has 6 O (3 at 1.86, 2 at 1.95 and 1 at 2.03 Å) [AlO₆ octahedron, angles 84 to 99°]. O1 has 1 H at 1.52 Å on another atom and 3 Al at 1.86 Å. O2 has 1 H at 1.02 Å and 3 Al (2 at 1.95 and 1 at 2.03 Å). H has 1 O at 1.02 Å, and faces 1 O at 1.52 Å (O–H···O 177°). The shortest Al–Al distance is 2.83 Å.", "Formation energy: −2.527 eV per atom, from fcc Al (space group Fm-3m), O₂ molecules and H₂ molecules.", "Magnetism: no moments survive from a start with parallel spins.", "Band gap (r²SCAN+rVV10): 6.90 eV, direct, at Γ."]}, "run_times": {"this_calculation": ["r²SCAN+rVV10 single point, 2 runs (8 atoms): 5 s (144 k-points, spin-polarised) and 6 s (672 k-points) on 4 vCPUs (AMD EPYC).", "r²SCAN+rVV10 relaxation (8 atoms, 144 k-points, 8 steps): 10 s on 4 vCPUs (AMD EPYC).", "r²SCAN+rVV10 single point with band energies, 2 runs (8 atoms, 144 k-points): 5 s (bands at 5 k-points) and 8 s (bands at 198 k-points) on 4 vCPUs (AMD EPYC).", "Together these used 2.3 vCPU-minutes."]}}